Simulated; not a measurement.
{"formula": "Ca2TiSiO6", "space_group": "Fm-3m", "property": "Raman spectrum", "method": {"name": "harmonic modes at Γ, from force constants, Born charges and Raman tensors by perturbation theory in r²SCAN, with Placzek's formula for a powder's areas at 532 nm and 300 K, off resonance", "program": "The DFT code, with our own scripts for the modes, their symmetries and their areas", "known_error": "In our tests on 40 insulators, half of 110 measured Raman lines were met within 1.4%, and nine in ten within 7%; none of those crystals had an imaginary mode at Γ."}, "notes": ["Strongest means of largest area. Widths aren't calculated, and a narrow line may stand taller.", "Only a few kinds of bond are examined in naming a mode's motion, so it may also stretch others.", "The remaining notes are on the crystal's structure and ground state.", "The measured crystal that matches it was made under high pressure, and may be only metastable at normal pressure.", "The gap in r²SCAN is typically 20 to 30% too narrow, by our tests."], "caution": "Some of these results are doubtful; see the notes after them.", "values": {"lines_allowed_by_symmetry": 4, "strongest_line_cm-1": null, "strongest_line_percent_of_area": null, "strongest_line_efficiency_1e-9_per_cm_per_sr": null, "total_efficiency_1e-9_per_cm_per_sr": null, "lines": [{"frequency_cm-1": 181, "symmetry": "T2g", "area_percent_of_strongest": null, "kinetic_energy_and_motion": "Ca 99%"}, {"frequency_cm-1": 518, "symmetry": "T2g", "area_percent_of_strongest": null, "kinetic_energy_and_motion": "O 99%"}, {"frequency_cm-1": 548, "symmetry": "Eg", "area_percent_of_strongest": null, "kinetic_energy_and_motion": "O 100%; stretches Si–O"}, {"frequency_cm-1": 911, "symmetry": "A1g", "area_percent_of_strongest": null, "kinetic_energy_and_motion": "O 100%; stretches Si–O"}], "optical_modes_by_where_symmetry_allows_them": {"Raman": "A1g + Eg + 2T2g", "infrared": "4T1u", "neither Raman nor infrared": "T1g + T2u"}, "mean_electronic_permittivity": 4.61}, "structure": {"cell": {"a": 7.413}, "sites": [["Ca", "8c", 0.25, 0.25, 0.25], ["Ti", "4a", 0, 0, 0], ["Si", "4b", 0.5, 0.5, 0.5], ["O", "24e", 0.2605, 0, 0]], "relaxed_in": "r²SCAN", "starting_structure": "a measured one from the Crystallography Open Database"}, "ground_state": {"method": "r²SCAN", "program": "dft", "energy_above_hull_meV_per_atom": 82, "magnetic_order": "none"}, "notes_on_the_results": {"notes": ["By the unsettled areas, the line of largest area, at 911 cm⁻¹ and of symmetry A1g, has an efficiency of 325 × 10⁻⁹ per cm and steradian, and 37% of the area of all the lines. Together, they have 876 × 10⁻⁹ per cm and steradian.", "The line at 548 cm⁻¹ is 96% as strong as the strongest, so a small error could make them change places.", "No strongest line or area counts as a value, since the structure is unstable as calculated.", "In the vibration at 911 cm⁻¹, with the largest move of an atom taken as 0.1 Å, the first-order changes of length include +0.10 Å for Si–O (1.78 Å long) and −0.10 Å for Ti–O (1.93 Å long).", "With a least direct gap of only 2.88 eV in r²SCAN, the Raman strengths are rough, and in our test a gap of 1.2 eV gave ZnO the wrong strongest line. They grow fast as a gap narrows, so any error in the gap shows in them, and a laser of 2.33 eV that is near the real gap, or above it, gives other strengths, by resonance.", "An imaginary frequency means that in r²SCAN the crystal would distort along that vibration. Moving the atoms along the vibration at 154i cm⁻¹ would lower the space group to I4/m, R-3 or C2/m, or further, depending on how its components are combined.", "An imaginary mode, T1g at 154i cm⁻¹, isn't Raman-active, and so isn't among the lines.", "Its harmonic spectrum, by frozen waves, has a mode of 154i cm⁻¹ at Γ, so the crystal may distort at 0 K, and all of this is for the undistorted structure."]}, "run_times": {"this_property": ["r²SCAN DFPT Γ-point phonons, permittivity and Born charges with their ground state (10 atoms, 5×5×5 k-mesh, further k-points of its own for the field's response): 22 s on 4 vCPUs (AMD EPYC).", "r²SCAN DFPT Raman tensors and χ⁽²⁾ with their ground state (10 atoms, 5×5×5 k-mesh, further k-points of its own for the field's response): 16 s on 16 vCPUs (AMD EPYC).", "Together these used 5.7 vCPU-minutes."]}}